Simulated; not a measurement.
{"material": "amorphous SiO₂/largely crystalline HfO₂ with an oxide layer of 50% Sn and 50% Sr", "family": "dipole layers between amorphous silica and largely crystalline hafnia", "design": {"dopant": "Sr", "codopant": "Sn", "share": 50}, "added_cations_1e14_per_cm2": {"Sn": 3.63, "Sr": 3.63}, "method": "Learned potentials made this structure. NEP89 quenched the two films, and PET-MAD relaxed them, and then, with every mass set to 25 u, melted the middle of the stack at 5000 K, held it at 3200 K for 4.5 ps, cooled it to 1400 K in 9 ps and then to 100 K, and relaxed it. r²SCAN at 500 eV (PAW, Γ point, dipole correction) then relaxed it for up to 12 steps, towards 0.12 eV/Å. Atoms tagged 0 stayed where the potentials put them, and those tagged 2 moved as one body. The undoped stacks' and crystalline oxides' values were calculated beforehand in the DFT code, with the same PAW files. A threshold shift is the vacuum step of a blank, which is the same stack with a layer of HfO₂, less this stack's.", "check_against_measurements": "This method missed its check: for six elements, differences between mean shifts were 0.32 V off, where 0.25 was allowed and predicting no change gives 0.44. That supports a large change's direction, and not its size. The other quantities are unchecked. No measured shift was compared for Sn. Measured with Sr alone, in other stacks: the most negative of five caps of unknown dose (Kirsch et al., Applied Physics Letters, 2008), whose shifts were 0.25 to 0.6 V in size (Sivasubramani et al., VLSI Symposium 2007).", "limits": "There is no silicon channel, gate metal or fixed charge, and the layer was put at the interface by hand. The potentials have no explicit long-range electrostatics. PET-MAD's energies favour large dipoles more than r²SCAN's do, so it probably exaggerates differences between layers. The slab's free faces can set its gap. The melt's height is fixed by an assumed volume for each oxide, which the added thickness mostly repeats.", "note": "This is one small glass. Its step scatters from glass to glass by 0.6 to 1.2 V, depending on the layer, so only the mean of many is a prediction. A state's shares are as the DFT code divides it among the atoms, and another division would give other shares.", "zero_of_the_shifts": "The blank only adds HfO₂ to HfO₂, which should shift nothing, yet its vacuum step lies 0.26 ± 0.05 V from that of the stack with no layer, for an unknown cause. So the zero of these shifts is unsure by about that much, and those from the blank were mostly more negative than the measured ones.", "threshold_shift_of_all_cells_V": {"mean": -0.624, "standard_error": 0.077, "cells": 123, "mean_from_the_stack_with_no_layer": -0.378}, "r2SCAN": {"vacuum_step_hafnia_less_silica_eV": -0.249, "slab_gap_eV": 3.15, "highest_filled_state_shares": {"Si": 0.0, "O": 0.95, "Hf": 0.04, "Sr": 0.0, "Sn": 0.0}, "lowest_empty_state_shares": {"Si": 0.03, "O": 0.61, "Hf": 0.05, "Sr": 0.02, "Sn": 0.29}, "threshold_shift_V": -1.377, "largest_force_left_eV_per_angstrom": 0.085, "dopants": {"Sn": {"effective_coordination_number": 4.8, "oxygen_bond_angstrom": 2.014, "share_of_its_oxygens_on_Si": 0.41, "share_of_its_oxygens_on_Hf": 0.53}, "Sr": {"effective_coordination_number": 5.56, "oxygen_bond_angstrom": 2.515, "share_of_its_oxygens_on_Si": 0.47, "share_of_its_oxygens_on_Hf": 0.47}}, "Si_O_Si_bridges": 42, "oxygens_on_one_Si": 12, "O_O_bonds": 0}, "structure_from_the_learned_potentials": {"cell_angstrom": [10.5, 10.5, 29.0], "elements": "Si Si O O Si O O Si O Si Si Si O O O O Si Si O O O O Si O O O O O Si O Si O O O O O Si O Si O Si O O O O O O O O O Si O Si Si Si Si O Si O O O O O Si Si O O O O O O Si O O O O O O Hf O O O O O Hf O O Hf O Hf O O Hf O O O Hf Hf O Hf Hf O O Hf O O O O Hf Hf O Hf Hf Hf O O O O Hf O O O O O O O Hf O Hf Hf O O Hf O O O O Hf Hf Hf O Hf O O O O Sr Sn O Sr O O O Sn Sr O Sn Sn Sr O O O O O", "tags": "10011110111001011101001010100101101010011100011111101000111000010011101011221221211222222111112112122221121222212121111222111111212221212121112211111111111111111111", "positions_angstrom": [[8.519, 5.884, 14.223], [10.06, 7.42, 6.174], [2.42, 7.739, 7.313], [3.522, 8.151, 9.7], [0.926, 1.102, 11.889], [0.604, 3.507, 9.281], [8.634, 6.101, 9.792], [6.4, 3.985, 6.721], [5.767, 9.89, 10.403], [4.418, 3.763, 15.362], [6.685, 1.886, 11.694], [7.18, 6.887, 5.868], [9.618, 8.591, 7.226], [6.8, 8.887, 12.869], [2.889, 2.609, 8.237], [0.55, 9.371, 9.537], [10.154, 3.615, 10.572], [7.747, 4.78, 9.422], [6.654, 5.325, 5.778], [0.1, 2.499, 11.635], [2.307, 5.9, 5.517], [6.117, 7.909, 5.138], [5.27, 4.201, 10.88], [0.992, 3.598, 6.711], [3.947, 4.299, 9.922], [8.722, 7.001, 5.309], [9.844, 7.76, 11.367], [6.251, 1.048, 8.285], [8.091, 9.01, 7.591], [4.1, 2.599, 14.253], [3.432, 8.661, 8.163], [1.866, 0.873, 10.534], [1.723, 1.321, 13.264], [0.709, 1.144, 8.158], [4.475, 5.357, 15.04], [4.889, 4.062, 7.29], [9.305, 6.253, 11.282], [2.571, 5.163, 7.992], [4.986, 8.916, 5.763], [1.78, 8.677, 11.693], [1.523, 0.102, 9.1], [10.368, 10.349, 11.918], [0.806, 8.001, 5.27], [0.138, 6.085, 6.935], [6.625, 2.439, 6.14], [5.348, 9.404, 18.069], [7.665, 1.07, 10.688], [10.491, 5.081, 11.277], [8.594, 3.582, 10.161], [6.37, 5.139, 10.163], [3.212, 8.044, 11.31], [2.778, 10.134, 8.156], [0.328, 9.003, 11.113], [1.266, 2.675, 8.046], [3.678, 4.028, 8.357], [6.469, 0.862, 6.66], [3.288, 6.589, 11.888], [5.718, 9.682, 12.035], [8.229, 1.353, 15.185], [7.447, 4.266, 7.92], [7.717, 10.283, 6.604], [4.834, 8.659, 7.369], [3.55, 8.438, 5.076], [6.884, 0.192, 9.554], [1.484, 5.181, 6.766], [7.299, 7.582, 7.354], [4.925, 4.546, 12.358], [7.945, 9.568, 9.077], [7.225, 2.732, 12.94], [5.354, 0.035, 5.735], [4.28, 8.946, 12.191], [2.321, 7.546, 5.698], [8.034, 9.231, 18.04], [7.896, 6.316, 18.257], [3.661, 4.35, 23.873], [6.106, 7.844, 23.921], [7.917, 0.822, 20.275], [6.426, 6.092, 22.108], [7.543, 0.844, 22.388], [5.175, 6.445, 17.878], [3.705, 6.089, 21.912], [8.405, 2.814, 17.839], [4.864, 4.202, 19.534], [8.96, 9.592, 21.912], [7.544, 4.343, 22.394], [8.914, 7.844, 23.869], [3.66, 0.845, 23.864], [2.295, 7.841, 22.39], [6.102, 0.84, 23.913], [1.301, 4.445, 18.6], [4.902, 1.009, 19.596], [2.794, 9.411, 18.135], [9.166, 9.715, 19.591], [3.16, 3.642, 16.359], [8.908, 0.846, 23.865], [0.286, 4.085, 16.801], [6.654, 7.876, 18.647], [10.208, 6.092, 23.498], [2.687, 6.09, 18.276], [2.295, 4.343, 22.395], [4.96, 9.59, 23.492], [6.425, 2.594, 22.106], [1.18, 9.593, 22.11], [9.141, 6.09, 19.779], [7.805, 4.343, 20.246], [6.105, 4.339, 23.924], [10.28, 1.111, 19.268], [8.954, 2.597, 21.912], [4.957, 6.091, 23.5], [2.292, 0.844, 22.393], [3.704, 2.6, 21.914], [1.243, 7.852, 18.716], [7.546, 7.842, 22.394], [3.74, 2.547, 19.848], [1.176, 6.092, 22.103], [2.559, 7.815, 20.255], [0.166, 6.198, 18.357], [10.283, 4.158, 19.799], [8.904, 2.557, 19.79], [8.912, 4.35, 23.87], [3.708, 9.59, 21.908], [1.175, 2.593, 22.103], [2.178, 2.582, 18.519], [7.796, 7.874, 20.307], [1.822, 6.809, 15.947], [2.492, 4.485, 20.31], [2.11, 2.186, 15.063], [1.389, 3.979, 14.247], [10.207, 9.591, 23.499], [4.04, 6.062, 19.831], [0.856, 7.84, 23.92], [0.851, 0.844, 23.922], [4.957, 2.592, 23.499], [5.922, 3.29, 15.834], [0.855, 4.34, 23.92], [0.248, 9.488, 18.084], [3.664, 7.843, 23.862], [1.456, 0.655, 18.129], [10.206, 2.593, 23.497], [4.322, 9.877, 16.472], [2.443, 0.624, 20.155], [4.057, 9.666, 19.79], [6.431, 9.591, 22.1], [8.954, 6.094, 21.912], [7.296, 6.648, 14.874], [0.497, 1.54, 16.247], [2.478, 4.444, 12.118], [3.711, 6.513, 16.484], [5.761, 0.775, 12.559], [6.602, 4.387, 17.924], [10.275, 7.961, 20.067], [4.285, 8.159, 15.549], [5.119, 7.824, 20.079], [0.581, 5.413, 15.341], [5.437, 6.76, 13.273], [9.903, 6.752, 14.482], [9.348, 2.706, 16.124], [6.37, 1.814, 14.524], [7.923, 9.142, 15.118], [8.34, 5.879, 12.548], [2.868, 0.763, 16.352], [8.993, 4.43, 14.911], [5.763, 0.14, 15.356], [5.723, 2.657, 10.668]]}, "structure_after_r2SCAN": {"cell_angstrom": [10.5, 10.5, 29.0], "elements": "Si Si O O Si O O Si O Si Si Si O O O O Si Si O O O O Si O O O O O Si O Si O O O O O Si O Si O Si O O O O O O O O O Si O Si Si Si Si O Si O O O O O Si Si O O O O O O Si O O O O O O Hf O O O O O Hf O O Hf O Hf O O Hf O O O Hf Hf O Hf Hf O O Hf O O O O Hf Hf O Hf Hf Hf O O O O Hf O O O O O O O Hf O Hf Hf O O Hf O O O O Hf Hf Hf O Hf O O O O Sr Sn O Sr O O O Sn Sr O Sn Sn Sr O O O O O", "tags": "10011110111001011101001010100101101010011100011111101000111000010011101011221221211222222111112112122221121222212121111222111111212221212121112211111111111111111111", "positions_angstrom": [[8.529, 5.828, 14.148], [10.06, 7.42, 6.174], [2.42, 7.739, 7.313], [3.53, 8.154, 9.689], [0.925, 1.083, 11.857], [0.605, 3.514, 9.274], [8.674, 6.097, 9.74], [6.4, 3.985, 6.721], [5.75, 9.897, 10.359], [4.444, 3.69, 15.215], [6.729, 1.895, 11.638], [7.18, 6.887, 5.868], [9.618, 8.591, 7.226], [6.815, 8.884, 12.792], [2.889, 2.609, 8.237], [0.56, 9.353, 9.521], [10.16, 3.613, 10.57], [7.76, 4.789, 9.412], [6.654, 5.325, 5.778], [0.088, 2.472, 11.608], [2.307, 5.9, 5.517], [6.117, 7.909, 5.138], [5.312, 4.208, 10.845], [0.992, 3.598, 6.711], [3.969, 4.294, 9.911], [8.722, 7.001, 5.309], [9.835, 7.752, 11.343], [6.251, 1.048, 8.285], [8.091, 9.01, 7.591], [4.125, 2.506, 14.133], [3.432, 8.661, 8.163], [1.87, 0.861, 10.51], [1.746, 1.278, 13.205], [0.709, 1.144, 8.158], [4.449, 5.275, 14.866], [4.889, 4.062, 7.29], [9.314, 6.244, 11.247], [2.571, 5.163, 7.992], [4.986, 8.916, 5.763], [1.776, 8.616, 11.681], [1.52, 0.094, 9.09], [10.377, 10.326, 11.892], [0.806, 8.001, 5.27], [0.138, 6.085, 6.935], [6.625, 2.439, 6.14], [5.372, 9.249, 17.896], [7.697, 1.053, 10.647], [10.505, 5.077, 11.265], [8.597, 3.591, 10.161], [6.379, 5.184, 10.129], [3.232, 8.044, 11.299], [2.778, 10.134, 8.156], [0.336, 8.979, 11.097], [1.266, 2.675, 8.046], [3.678, 4.028, 8.357], [6.469, 0.862, 6.66], [3.373, 6.581, 11.839], [5.719, 9.686, 11.99], [8.237, 1.259, 15.043], [7.447, 4.266, 7.92], [7.717, 10.283, 6.604], [4.834, 8.659, 7.369], [3.55, 8.438, 5.076], [6.889, 0.18, 9.538], [1.484, 5.181, 6.766], [7.299, 7.582, 7.354], [4.982, 4.516, 12.33], [7.945, 9.551, 9.075], [7.268, 2.713, 12.891], [5.354, 0.035, 5.735], [4.268, 8.984, 12.167], [2.321, 7.546, 5.698], [8.057, 9.075, 17.826], [7.927, 6.167, 18.084], [3.681, 4.198, 23.69], [6.127, 7.692, 23.737], [7.935, 0.661, 20.082], [6.446, 5.94, 21.925], [7.563, 0.692, 22.205], [5.197, 6.31, 17.703], [3.726, 5.937, 21.729], [8.428, 2.67, 17.668], [4.878, 4.066, 19.381], [8.98, 9.44, 21.728], [7.564, 4.191, 22.211], [8.934, 7.693, 23.686], [3.68, 0.693, 23.68], [2.315, 7.689, 22.207], [6.122, 0.688, 23.73], [1.341, 4.3, 18.443], [4.904, 0.863, 19.398], [2.82, 9.256, 17.955], [9.176, 9.56, 19.41], [3.211, 3.561, 16.249], [8.928, 0.694, 23.682], [0.33, 3.932, 16.637], [6.682, 7.721, 18.466], [10.228, 5.94, 23.314], [2.711, 5.954, 18.1], [2.315, 4.192, 22.211], [4.98, 9.438, 23.309], [6.445, 2.442, 21.923], [1.2, 9.441, 21.927], [9.169, 5.925, 19.6], [7.834, 4.195, 20.06], [6.125, 4.187, 23.741], [10.304, 0.965, 19.11], [8.974, 2.446, 21.729], [4.977, 5.939, 23.317], [2.312, 0.692, 22.21], [3.725, 2.448, 21.731], [1.254, 7.708, 18.533], [7.566, 7.69, 22.211], [3.763, 2.409, 19.672], [1.196, 5.94, 21.92], [2.584, 7.662, 20.069], [0.186, 6.043, 18.169], [10.311, 4.002, 19.613], [8.935, 2.397, 19.622], [8.932, 4.198, 23.687], [3.728, 9.438, 21.725], [1.195, 2.441, 21.92], [2.192, 2.438, 18.352], [7.823, 7.75, 20.111], [1.836, 6.727, 15.797], [2.512, 4.348, 20.131], [2.125, 2.121, 15.011], [1.406, 3.913, 14.146], [10.227, 9.44, 23.316], [4.061, 5.933, 19.666], [0.877, 7.688, 23.737], [0.871, 0.692, 23.738], [4.977, 2.441, 23.316], [5.95, 3.242, 15.688], [0.875, 4.188, 23.737], [0.262, 9.35, 17.914], [3.684, 7.691, 23.679], [1.482, 0.507, 17.989], [10.226, 2.441, 23.314], [4.323, 9.753, 16.333], [2.46, 0.464, 19.971], [4.083, 9.51, 19.62], [6.451, 9.439, 21.917], [8.974, 5.942, 21.728], [7.334, 6.616, 14.82], [0.488, 1.402, 16.09], [2.54, 4.449, 12.107], [3.72, 6.41, 16.332], [5.78, 0.784, 12.486], [6.628, 4.242, 17.796], [10.3, 7.806, 19.88], [4.304, 8.049, 15.387], [5.152, 7.675, 19.912], [0.587, 5.332, 15.24], [5.495, 6.758, 13.212], [9.936, 6.668, 14.358], [9.367, 2.598, 15.961], [6.371, 1.73, 14.427], [7.992, 9.112, 15.138], [8.315, 5.849, 12.474], [2.896, 0.67, 16.236], [8.991, 4.363, 14.8], [5.774, 0.057, 15.258], [5.797, 2.683, 10.596]]}, "run_times": ["melt and quench of 2 cells with the learned potential PET-MAD, 64 runs (164 atoms): 2,154 to 6,388 s each on 4 vCPUs (AMD EPYC, Intel Xeon).", "r²SCAN relaxation, 127 runs (164 atoms): 113 to 1,072 s each on 16 vCPUs (AMD EPYC, Intel Xeon).", "HSE06 single point, 3 runs (164 atoms): 432 to 1,224 s each on 16 vCPUs (AMD EPYC, Intel Xeon)."]}